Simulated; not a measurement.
{"fragment": "SiFCH3", "formula": "SiCH3F", "face": "C54-TiSi₂(131)", "about": "Part of a network of reactions for the thermal atomic layer deposition of TiSi2 on itself. The slab was cut from the crystal at rev-vdW-DF2's lattice (a = 4.805, b = 8.267, c = 8.541 Å), and is 7.5 Å thick, with its lowest 50% of atoms held and Si and Ti outermost. In rev-vdW-DF2 its surface energy is 10% above that of the lowest face that was tried, (111), at chemical potentials midway between those of the film's equilibria with its two neighbouring solids. In rev-vdW-DF2's tests of this slab with Cl, CO and an adatom, a finer k-mesh than the energies' moved an energy of adsorption by up to 0.01 eV (0.8%), a wider cell (where the site was the same) by 0.008 eV (0.5%), and more held layers by 0.01 eV (0.7%), where the percentages are of those energies' mean size. By rev-vdW-DF2's static energies this ending would take up more Si even at the film's Si-poor limit, so a lone fragment here binds to a face that would probably be partly covered. The film is taken to be this form of the crystal, though it may grow in another, or be amorphous.", "method": "Plane-wave PAW DFT. rev-vdW-DF2 made the structures and vibrations, from starts that learned potentials proposed, and r²SCAN+rVV10, optB88-vdW and RPBE are single points on those structures. optB88-vdW is close kin to rev-vdW-DF2, so their agreement shows little, and RPBE has no dispersion, so it binds large fragments too weakly. A star marks what is adsorbed. Each fragment is alone in its cell on a clean face, where a film that grows is crowded and rough. Energies are electronic, with no zero-point energy unless they say so. The slab is Ti24Si48, with its lowest 36 atoms held, in a cell of 1.11 nm² by 25 Å, with a dipole correction. Its k-mesh is 2×2 shifted for structures and 3×3 shifted for energies, which are extrapolated from a Gaussian smearing of 0.2 eV. Each energy had a search for lower electronic states. rev-vdW-DF2's also tested for a magnet, and the other methods have spin only where it found one. Free molecules and solids were relaxed in rev-vdW-DF2 too, in cells and meshes of their own, and each method has one cutoff for them and the slab. Atoms count as bonded within 1.22 times the sum of their covalent radii plus 0.1 Å, and hollows of different stacking aren't told apart. Wavenumbers are with the slab held still, so by the reduced mass the stretch of a bond to one of its atoms is too low, by up to about half where that atom is much the lighter.", "search": "The learned potential PET-MAD relaxed 112 starts, which were made by docking it at random sites. It then tried 64 changes to the lowest. Another learned potential relaxed 144 more starts. DFT relaxed 4 of the proposed structures.", "known_errors": ["Against 9 binding energies of H, O and small molecules on Ru, Rh and Ir, derived from measurements, the mean absolute error was 0.33 eV (29% of the mean size) in rev-vdW-DF2, 0.49 (43%) in r²SCAN+rVV10, 0.33 (29%) in optB88-vdW and 0.29 (25%) in RPBE. In rev-vdW-DF2, all of them were too strong. RPBE's error is mostly that of NH₃ and two alkanes, which it binds too weakly or not at all. In rev-vdW-DF2, 7 differences between them of over 0.2 eV (0.61 on average) were 25% off, and 100% had the right sign. So rev-vdW-DF2 missed our pass mark (0.2 eV and 25%, with differences under 50% off and 85% right in sign). Trends between faces are barely tested. No measured case had a halogen, a precursor or a large ligand, or was on Mo or a compound.", "A random 75 early fragments were searched again, about three times as hard and from another seed. In rev-vdW-DF2 that found a state over 0.1 eV lower (3% of a mean formation energy) in 6 of them, by at most 0.8 eV. The larger ones among them had had about 50 to 65 starts on PET-MAD, where later ones have 112."], "first_starts_that_became_something_else_on_PET-MAD": {"SiCH3* + F*": 24}, "run_times": ["a search for a fragment's poses with the learned potential PET-MAD (78 atoms): 807 s on 16 vCPUs (Intel Xeon).", "relaxations with a learned potential, and not DFT (78 atoms): 24 s on one shared H100.", "rev-vdW-DF2 relaxation of a slab, 5 runs (72 to 78 atoms): 31 to 353 s each on 16 vCPUs (AMD EPYC).", "rev-vdW-DF2 single point on a slab, with a search for lower electronic states, 2 runs (72 atoms): 14 to 344 s each on 16 vCPUs (AMD EPYC).", "r²SCAN+rVV10 single point on a slab, with a search for lower electronic states (72 atoms): 104 s on 16 vCPUs (AMD EPYC).", "optB88-vdW single point on a slab, with a search for lower electronic states (72 atoms): 31 s on 16 vCPUs (AMD EPYC).", "RPBE single point on a slab, with a search for lower electronic states (72 atoms): 40 s on 16 vCPUs (Intel Xeon)."]}